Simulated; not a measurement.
{"formula": "LiCoScF6", "space_group": "P-31c", "property": "Bader charges", "method": {"name": "r²SCAN+U (U = 2.3 eV on Co), with Bader's analysis of the density", "program": "our DFT code", "known_error": "In our tests on over 100 crystals, our DFT code's and VASP's mean charges of an element differed by 0.01 e in the median, and by about 0.3 e at most, in perchlorates, where our DFT code's match a calculation with all the electrons."}, "notes": ["A Bader charge is not an oxidation state: in a salt it's usually smaller, and in an alloy it also counts how the atoms share the space.", "Our own script averages the atoms' charges, and gives any maximum of the density on a bond between two like atoms of a non-metal or metalloid to those atoms.", "The remaining notes are on the crystal's structure and ground state.", "In our tests on five chlorides and bromides, the gap in r²SCAN with a U was up to 1.5 eV too narrow. We have tested no fluoride, whose gap may be several eV too narrow.", "r²SCAN+U can choose the wrong magnetic order, or give one to a crystal that really has none."], "caution": "The crystal's structure or ground state is in some doubt; see the notes after the results.", "values": {"mean_charges_e": {"Li": 0.93, "Co": 1.53, "Sc": 2.24, "F": -0.78}, "mean_basin_volumes_Å3": {"Li": 3.3, "Co": 9.2, "Sc": 8.1, "F": 14.1}}, "structure": {"cell": {"a": 5.263, "c": 8.792}, "sites": [["Li", "2b", 0, 0, 0], ["Co", "2c", "1/3", "2/3", 0.25], ["Sc", "2d", "2/3", "1/3", 0.25], ["F", "12i", 0.0032, 0.3405, 0.63]], "relaxed_in": "r²SCAN+U (U = 2.3 eV on Co)", "starting_structure": "a calculated one from the Alexandria database"}, "ground_state": {"method": "r²SCAN+U", "program": "our DFT code", "energy_above_hull_meV_per_atom": 69, "magnetic_order": "ferromagnetic", "kind_of_order_is_decided_in_this_method": false}, "notes_on_the_results": {"notes": ["The remaining notes are on the crystal's structure and ground state.", "The magnetic order is undecided, since the lowest states are too close to rank with confidence."]}, "run_times": {"this_property": ["Our DFT code, r²SCAN+U single point with Bader charges (18 atoms, 245 k-points, spin-polarised): 15 s on 16 vCPUs (Intel Xeon)."]}}